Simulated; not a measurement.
{"formula": "Na2MoO4", "space_group": "Fd-3m", "property": "relaxed structure and ground state", "method": {"name": "r²SCAN+D3", "program": "dft", "in_general": "The crystal is relaxed with density functional theory in a plane-wave PAW code, using r²SCAN+D3, with spin. That is r²SCAN, a meta-GGA functional, with the D3(BJ) correction for dispersion forces. DFT starts from a learned potential's guess (PET-MAD or PET-OMat) where that lies near the starting structure, and from the starting structure too where the guess goes far. A few collinear magnetic orders are tried wherever a moment survives, and the relaxation keeps the starting symmetry unless such an order lowers it. All this is at 0 K, for perfectly ordered crystals, without zero-point energy, spin–orbit coupling or a Hubbard U. D3 adds an attraction between pairs of atoms, whose strength goes by their elements and their numbers of neighbours. It is used with Becke–Johnson damping and without its three-body term. D4 has one, but its pair terms differ too, since they depend on charges and have other fitted numbers. In the binding between layers, chains or molecules, that difference outweighed the triples in about half of 38 crystals that we compared. For some elements the pairs' strength can change abruptly with the number of neighbours, which put steps of up to 75 meV per atom in the energies of their measured crystals as we scaled the cells. Such steps turned up with Cr, Mn, Fe, Co, Ni, Ge, Mo, Tc, Ru, Pd, In, Sn, W, Re, Tl and Pb, though seldom with some of them."}, "notes": ["The dispersion term of r²SCAN+D3 can change abruptly with an atom's number of neighbours. As we scaled measured crystals' cells, this put steps of up to 13 meV per atom in the energies of some with Mo. We didn't check this crystal or its elements' references for such a step. One could make its cell and energy wrong."], "values": {"volume_Å3_per_atom": 13.07, "density_g_per_cm3": 3.74, "formation_energy_eV_per_atom": -2.259, "band_gap_eV": 4.88, "least_direct_gap_eV": 4.89, "magnetic_order": "none"}, "structure": {"origin_choice": 2, "cell": {"a": 9.012}, "sites": [["Na", "16c", 0, 0, 0], ["Mo", "8b", 0.375, 0.375, 0.375], ["O", "32e", 0.2615, 0.2615, 0.2615]], "relaxed_in": "r²SCAN+D3", "starting_structure": "a measured one from the Crystallography Open Database", "before_relaxation": {"space_group": "Fd-3m", "origin_choice": 2, "cell": {"a": 9.109}, "sites": [["Na", "16c", 0, 0, 0], ["Mo", "8b", 0.375, 0.375, 0.375], ["O", "32e", 0.2627, 0.2627, 0.2627]]}}, "measured": ["Measured at 298 K: a = 9.109 Å (Fortes, Acta Crystallographica E, 2015; COD 2240655). The relaxed volume is 3.2% smaller. In the measured cell, the relaxed fractional coordinates put every atom within 0.02 Å of its measured place."], "notes_on_the_results": {"notes": ["Relaxed Na₂MoO₄: space group Fd-3m, 14 atoms in the primitive cell, 13.07 Å³ per atom, 3.74 g/cm³", "Neighbours: Na has 6 O at 2.36 Å [NaO₆ octahedron, angles 85 to 95°]. Mo has 4 O at 1.77 Å [MoO₄ tetrahedron]. O has 1 Mo at 1.77 Å and 3 Na at 2.36 Å. The shortest Na–Na distance is 3.19 Å, Na–Mo 3.74 Å and Mo–Mo 3.90 Å.", "Formation energy: −2.259 eV per atom, from bcc Na (space group Im-3m), bcc Mo (space group Im-3m) and O₂ molecules.", "Magnetism: no moments survive from a start with parallel spins.", "Band gap (r²SCAN+D3): 4.88 eV, indirect, from a point near k = (0.1, 0, 0) to a point near k = (0.48, 0, 0). At their nearest, the two edges' k-points lie 0.27 Å⁻¹ apart. The least direct gap is 4.89 eV, at a point near k = (0.19, 0, 0). Here k is in the reciprocal axes of the conventional cell."]}, "run_times": {"this_calculation": ["r²SCAN+D3 single point, 2 runs (14 atoms): 3 s (6×6×6 k-mesh) and 14 s (4×4×4 k-mesh, spin-polarised) on 4 vCPUs.", "r²SCAN+D3 relaxation (14 atoms, 4×4×4 k-mesh, 4 steps): 8 s on 4 vCPUs (AMD EPYC).", "r²SCAN+D3 single point with band energies, 2 runs (14 atoms, 4×4×4 k-mesh): 3 s (bands at 18 k-points) and 4 s (bands at 33 k-points) on 4 vCPUs (AMD EPYC).", "s-dftd3, D3 dispersion energies at several volumes (14 atoms): 1 s on 4 vCPUs (AMD EPYC).", "Together these used 2.2 vCPU-minutes."]}}